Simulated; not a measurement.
{"formula": "Cs2KFeF6", "space_group": "Fm-3m", "property": "band gap", "method": {"name": "HSE06, without phonons or spin–orbit coupling", "program": "dft", "known_error": "In our tests on 44 magnetic insulators of 3d metals, HSE06 missed the measured gap, mostly an edge of absorption, by 0.7 eV on average, and was usually too wide."}, "notes": ["The least direct gap is taken within one spin.", "Excitations within a partly filled d shell can absorb light far below this gap.", "The remaining notes are on the crystal's structure and ground state.", "r²SCAN+U can choose the wrong magnetic order, or give one to a crystal that really has none."], "caution": "The crystal's structure or ground state is in some doubt; see the notes after the results.", "values": {"band_gap_eV": 5.32, "gap_type": "between opposite spins", "valence_top_at": "L", "conduction_bottom_at": "X", "least_direct_gap_eV": 6.37, "least_direct_gap_at": "X", "sizes_of_the_largest_moments_within_atomic_spheres_μB": {"Fe": 4.13}}, "structure": {"cell": {"a": 9.044}, "sites": [["Cs", "8c", 0.25, 0.25, 0.25], ["K", "4a", 0, 0, 0], ["Fe", "4b", 0.5, 0.5, 0.5], ["F", "24e", 0.2844, 0, 0]], "relaxed_in": "r²SCAN+U (U = 2.5 eV on Fe)", "starting_structure": "a calculated one from the Materials Project"}, "ground_state": {"method": "r²SCAN+U", "program": "dft", "energy_above_hull_meV_per_atom": 0, "band_gap_eV": 3.98, "magnetic_order": "ferromagnetic", "kind_of_order_is_decided_in_this_method": false}, "notes_on_the_results": {"notes": ["The valence top is in the majority spin, and the conduction bottom in the other.", "The remaining notes are on the crystal's structure and ground state.", "The magnetic order is undecided, since the lowest states are too close to rank with confidence.", "The gap depends on the order: in r²SCAN+U and on the same k-points, another state, with opposed spins and no net moment, has a gap that is 0.09 eV wider."]}, "run_times": {"this_property": ["HSE06 single point with band energies (10 atoms, 3×3×3 k-mesh, bands at 4 k-points, spin-polarised): 11 s on 16 vCPUs (AMD EPYC)."]}}